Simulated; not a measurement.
{"formula": "BaSn2O3", "space_group": "C2/c", "property": "Seebeck coefficient against doping and temperature", "of": {"carriers": "holes"}, "method": {"name": "Boltzmann equation at a constant relaxation time, on HSE06's bands with spin–orbit coupling, as our own script fitted them to its levels and r²SCAN's", "program": "The DFT code and BoltzTraP2 26.3.1", "known_error": "In our only tests with gaps over 1 eV in r²SCAN, on three oxides and TiCoSb, whose gaps reach 2.2 eV, it fell short of all 14 measured coefficients, typically by a third. Our checks add no k-points between the lines that a note describes, so a value can occasionally be off by several times what they show, above all where many bands cross near an edge, as in a supercell."}, "notes": ["Each mass is that of one parabolic band with as many holes and the same conductivity or Seebeck coefficient.", "The values without an axis are for grains of all orientations side by side. In so low a symmetry the axes are the conductivity's principal ones, which are found anew at each doping and temperature.", "While one sign of carrier conducts, the coefficient depends on how the relaxation time changes with energy, and not on its length. The second set of values has scattering in proportion to the density of states, which in doped crystals missed measurements by more, nearly always falling short, and sometimes had the wrong sign.", "The highest power factor is sought among the dopings of 10¹⁷ to 10²¹ per cm³ that give the coefficient the carriers' own sign, and leave the Fermi level within 0.5 eV of the gap.", "Doping only moves the Fermi level in the static crystal's bands, which is crude at 10²¹ per cm³. Phonon drag and polarons are left out, and whether the crystal can be so doped or so heated isn't calculated.", "The remaining notes are on the crystal's structure and ground state.", "The gap in r²SCAN is typically 20 to 30% too narrow, by our tests."], "structure": {"cell": {"a": 5.69, "b": 10.822, "c": 8.15, "beta": 90.79}, "sites": [["Ba", "4e", 0, 0.0126, 0.25], ["Sn", "8f", 0.0063, 0.3238, 0.5065], ["O", "4e", 0, 0.6283, 0.25], ["O", "8f", 0.1341, 0.1419, 0.5191]], "relaxed_in": "r²SCAN", "starting_structure": "a calculated one from the Open Quantum Materials Database"}, "values": {"net_doping_per_cm3": [1e+18, 1e+19, 1e+20, 1e+21], "seebeck_coefficient_microvolt_per_K": {"300 K": [544, 346, 154, 33], "600 K": [616, 418, 223, 64], "900 K": [660, 462, 266, 92]}, "seebeck_coefficient_with_scattering_by_density_of_states_microvolt_per_K": {"300 K": [524, 327, 136, 19], "600 K": [592, 394, 198, 38], "900 K": [631, 432, 236, 60]}, "seebeck_coefficient_by_axis_microvolt_per_K": {"best conducting": {"300 K": [540, 342, 150, 31], "600 K": [611, 413, 217, 61], "900 K": [654, 456, 260, 88]}, "second": {"300 K": [547, 349, 157, 44], "600 K": [618, 420, 224, 86], "900 K": [697, 499, 301, 117]}, "third": {"300 K": [574, 376, 182, 29], "600 K": [651, 453, 256, 52], "900 K": [655, 457, 259, 69]}}, "conductivity_over_relaxation_time_1e18_per_ohm_m_s": {"300 K": [0.04, 0.4, 3.9, 35], "600 K": [0.039, 0.39, 3.8, 35], "900 K": [0.037, 0.37, 3.7, 34]}, "conductivity_over_relaxation_time_by_axis_1e18_per_ohm_m_s": {"best conducting": {"300 K": [0.093, 0.93, 9.1, 74], "600 K": [0.087, 0.87, 8.6, 72], "900 K": [0.082, 0.82, 8.1, 70]}, "second": {"300 K": [0.015, 0.15, 1.5, 18], "600 K": [0.015, 0.15, 1.5, 19], "900 K": [0.015, 0.15, 1.6, 19]}, "third": {"300 K": [0.01, 0.11, 1.2, 14], "600 K": [0.013, 0.13, 1.4, 13], "900 K": [0.015, 0.15, 1.4, 12]}}, "undoped_seebeck_coefficient_microvolt_per_K": {"900 K": -62}, "undoped_seebeck_coefficient_with_scattering_by_density_of_states_microvolt_per_K": {"900 K": 57}, "undoped_seebeck_coefficient_by_axis_microvolt_per_K": {"best conducting": {"900 K": 708}, "second": {"900 K": -731}, "third": {"900 K": -299}}, "undoped_conductivity_over_relaxation_time_1e18_per_ohm_m_s": {"900 K": 0.00031}, "undoped_conductivity_over_relaxation_time_by_axis_1e18_per_ohm_m_s": {"best conducting": {"900 K": 0.00036}, "second": {"900 K": 0.00033}, "third": {"900 K": 0.00026}}, "undoped_carriers_of_each_sign_per_cm3": {"900 K": 4000000000000000.0}, "fermi_level_below_the_valence_band_top_eV": {"300 K": [-0.1, -0.04, 0.03, 0.27], "600 K": [-0.26, -0.13, 0.0, 0.26], "900 K": [-0.42, -0.24, -0.05, 0.25]}, "conductivity_mass_in_electron_masses": {"300 K": [0.71, 0.71, 0.72, 0.8], "600 K": [0.73, 0.73, 0.74, 0.81], "900 K": [0.76, 0.76, 0.76, 0.84]}, "seebeck_mass_in_electron_masses": {"300 K": [1.5, 1.5, 1.4, 1.1], "600 K": [1.3, 1.3, 1.3, 1.1], "900 K": [1.2, 1.2, 1.2, 1.1]}, "highest_power_factor_over_relaxation_time_1e10_W_per_m_K2_s": {"300 K": 9.3, "600 K": 21, "900 K": 34}, "doping_at_that_power_factor_per_cm3": {"300 K": 1e+20, "600 K": 2e+20, "900 K": 4e+20}, "seebeck_coefficient_at_that_power_factor_microvolt_per_K": {"300 K": 157, "600 K": 156, "900 K": 157}, "gap_of_these_bands_eV": 1.73}, "ground_state": {"method": "r²SCAN", "program": "dft", "energy_above_hull_meV_per_atom": 83, "magnetic_order": "none"}, "notes_on_the_results": {"notes": ["The bands are r²SCAN's, corrected by a fit to HSE06's own levels at 40 k-points. Near the edges the fit misses a point that is left out of it by about 1 meV, on average.", "The bands have a gap of 1.73 eV, against a gap of 1.37 eV in r²SCAN with spin–orbit coupling.", "Within 0.3 eV of their top, the valence bands have maxima at Γ (one valley).", "The sums count the calculated bands' states within 1.2 eV of the band edges, with BoltzTraP2's limit on the Fermi function's argument (fd._FD_XMAX) set to 60. For the second set, our script finds the mean squared velocity at each energy in bins of 0.005 meV, on up to eight randomly shifted k-meshes.", "BoltzTraP2 interpolated the bands from 2,308 k-points that symmetry leaves distinct, and misses further points near the edges by about 1 meV. The crystal's lattice planes lie up to 8.1 Å apart, so each k-point near a band edge was put on a line of 16 across the zone, at right angles to those planes. As a check, the sums were repeated with lines of half as many, and with a Fourier series that is smoother from one line to the next, each time with other random shifts. That changes the given tables of Seebeck coefficients and conductivities by 2% or less, with a coefficient's size taken as at least 86 μV/K and at most 500.", "The undoped values hang on the gap, and the coefficient above all on the assumption that electrons and holes have the same relaxation time. At 900 K the two sets disagree even in its sign, so the bands alone don't settle it. At 900 K they hold only for a perfect crystal, since a real one's defects can outnumber so few carriers. At 300 and 600 K so few carriers cross the gap that they aren't given.", "The remaining notes are on the crystal's structure and ground state.", "The crystal's relaxation began in space group P-1 with 12 atoms in the primitive cell, and ended within 0.03 Å of the higher symmetry of space group C2/c."]}, "run_times": {"this_property": ["r²SCAN+SOC single point with band energies, 9 runs (12 atoms, 48 k-points): from 12 s (bands at 10 k-points) to 49 s (bands at 102 k-points) on 16 vCPUs (AMD EPYC), summing to 5.0 min.", "Gaussian-process model of a hybrid's correction to the bands, 3 runs: 1 to 2 s each on 4 vCPUs, summing to 5 s.", "HSE06+SOC single point with band energies, 2 runs (12 atoms, 18 k-points, light settings): 86 s (bands at 12 k-points) and 88 s (bands at 18 k-points) on 16 vCPUs (AMD EPYC).", "r²SCAN+SOC single point with band energies, 13 runs (12 atoms, 48 k-points): from 33 s to 2.0 min (both of those: bands at 130 k-points) on 16 vCPUs (Intel Xeon), summing to 17 min.", "BoltzTraP2, band interpolation and Boltzmann transport, 3 runs (12 atoms, 5 bands): from 35 s to 52 s (both of those: 2,308 irreducible k-points) on 4 vCPUs (AMD EPYC), summing to 2.0 min.", "BoltzTraP2, band interpolation and search for valleys (12 atoms, 5 bands, 625 irreducible k-points): 8 s on 4 vCPUs (AMD EPYC).", "Together these used 6.7 vCPU-hours."]}}